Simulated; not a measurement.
{"reaction": "In(iPr-fmd)3 + HF → InF(iPr-fmd)2 + HiPr-fmd", "what": "Exchange of iPr-fmd in tris(N,N'-diisopropylformamidinato)indium with HF, in the gas", "ligands": {"iPr-fmd": "N,N'-diisopropylformamidinato"}, "about": "Each species is calculated as one uncharged molecule in vacuum, in its lowest form found, whatever its form in a real solid, liquid or vapour. Molecules are chosen to fill series, and some have never been made.", "series": ["Exchange of iPr-fmd in M(iPr-fmd)3 with HF, in the gas", "Exchange of X in InX3 with HF, in the gas", "Exchange of iPr-fmd in In(iPr-fmd)3 with a co-reactant, in the gas"], "method": {"program": "The DFT code, in Gaussian basis sets, with all electrons and scalar relativity (X2C).", "structures": "Shapes, conformers and spins were searched with the learned potential OrbMol-v2. The lowest few of each spin were then relaxed in PBE0-D3(BJ), which also gave the harmonic vibrations. That used x2c-TZVPPall on C and H, and the energies' basis on other atoms.", "energies": "Single points on those structures, each with a search for lower electronic states, in x2c-TZVPPall (quadruple zeta from K on) with added diffuse functions, and with no counterpoise correction. Open shells are unrestricted, and so is a singlet where that lowers it. Each species has the spin that is lowest in ωB97M-V, which is the main method. ωB97M(2) is a double hybrid.", "thermal_terms": "An ideal gas at 1 bar, of rigid rotors with PBE0-D3(BJ)'s unscaled harmonic vibrations. The entropy of modes under about 100 cm⁻¹ is damped by Grimme's formula. Only one conformer counts, so entropies and free energies of floppy molecules are rough. All the methods share these terms, and the spin–orbit shift.", "charges_and_bond_orders": "Intrinsic charges and spin populations come from the DFT code's own form of intrinsic atomic orbitals, and bond orders are Wiberg–Mayer indices in similar orbitals.", "spin_orbit_coupling": "Its shift is that of self-consistent two-component PBE0, in a triple-zeta basis with spin–orbit core potentials on heavy atoms. A light degenerate radical has its first-order lowering instead, and a free F, Cl or Br atom has its hydride's shift plus that lowering (an atom's from the DFT code's built-in PBE atom)."}, "check_against_measurements": "This reaction counts as unchecked, as the check had too few cases like it. On 30 measured exchange enthalpies (nearly all the mean, per ligand, of replacing all of a centre's halides, methyls or hydrides with HF or water), ωB97M-V is off by a mean of 5 kJ/mol (11%), and passes the marks that were set beforehand.", "check_of_the_search": "Of 139 random reactions that were searched again, with 2.5 times the effort and other random starts, 0 of 263 species and 2 of 32 saddles came out over 4 kJ/mol lower. The largest fall in a barrier was 41 kJ/mol (13%). The reaction enthalpies moved by a mean of 0.1 kJ/mol (0.04%). That leaves out 1 whose repeat hadn't ended.", "products_less_reactants": {"enthalpy_at_298_K_kJ_per_mol": {"ωB97M-V": 9.5, "PBE0-D3(BJ)": 6.0, "r²SCAN-D4": -0.9, "ωB97M(2)": 9.8}, "agreement": "The 4 values leave its sign open, as at least one is within 4 kJ/mol of zero. They span 11 kJ/mol, or 112% of ωB97M-V's.", "its_parts_kJ_per_mol": {"ωB97M-V electronic energy": 5.6, "spin–orbit shift": 0.0, "PBE0-D3(BJ) zero-point energy": 7.6, "heating to 298 K": -3.7}, "PBE0-D3(BJ)_entropy_at_298_K_J_per_mol_K": 95, "ωB97M-V_Gibbs_energy_at_1_bar_kJ_per_mol": {"298 K": -19, "500 K": -39, "700 K": -59}, "D3(BJ)_dispersion's_part_of_PBE0's_value_kJ_per_mol": 46.0}, "barrier": {"path": "One step, in the reactant's spin, in which one molecule of the co-reactant binds to the centre, and passes a hydrogen to the leaving ligand's donor atom. No other mechanism was searched, and one may be faster. Any complex of the two reactants isn't calculated here. Where a Lewis acid meets a base such as NH3 or H2O, the barrier from their complex can be higher by 100 kJ/mol or more.", "no_result": "In 32 tries the learned potential OrbMol-v2 found no saddle point that joins these reactants and products. That doesn't show that there is none."}, "species": [{"species": "In(iPr-fmd)3", "name": "tris(N,N'-diisopropylformamidinato)indium", "formula": "C21H45InN6", "spin": "singlet", "starts_relaxed": {"by the learned potential": 52, "by DFT, until clearly higher": 1}, "in_PBE0-D3(BJ)": {"bonds_to_the_centre": [{"ligand": "iPr-fmd", "count": 3, "binds": "by 2 of its 2 possible donor atoms", "distances_Å": {"In–N": [2.261, 2.261]}, "sum_of_those_bonds'_orders": 0.85, "ligand's_intrinsic_charge_e": -0.33}], "angles_degrees": {"N–In–N": [59, 102, 152, 153]}, "centre's_charge_e": {"intrinsic": 1.0, "Bader": 1.82}, "dipole_moment_D": 0.0, "highest_filled_level_eV": -5.67, "orbital_gap_eV": 5.42, "zero_point_energy_kJ_per_mol": 1705.0, "entropy_at_298_K_J_per_mol_K": 888, "strongest_harmonic_infrared_bands_[cm⁻¹,km/mol]": [[1377, 305], [1635, 472], [1660, 1401], [3041, 368], [3126, 445]], "atoms_Å": "In 0.000 0.000 0.000; C -0.331 2.999 -2.678; C -0.840 1.611 -3.044; C -2.360 1.566 -3.014; N -0.286 0.620 -2.155; C 0.595 -0.259 -2.564; N 1.170 -1.005 -1.654; C 2.014 -2.120 -2.007; C 3.368 -2.002 -1.325; C 1.337 -3.435 -1.645; H -0.772 3.764 -3.320; H 0.754 3.048 -2.772; H -0.590 3.225 -1.641; H -0.511 1.384 -4.069; H -2.787 2.302 -3.698; H -2.726 0.578 -3.295; H -2.720 1.790 -2.008; H 0.842 -0.366 -3.628; H 2.176 -2.105 -3.095; H 3.242 -2.016 -0.241; H 3.862 -1.069 -1.599; H 4.019 -2.834 -1.601; H 1.981 -4.287 -1.874; H 0.401 -3.550 -2.193; H 1.106 -3.450 -0.578; C -2.370 1.520 2.891; C -1.841 2.440 1.799; C -2.940 2.795 0.810; N -0.726 1.826 1.120; C 0.496 2.277 1.251; N 1.464 1.559 0.737; C 2.819 2.048 0.665; C 3.209 2.323 -0.781; C 3.779 1.059 1.307; H -1.600 1.326 3.639; H -3.238 1.956 3.390; H -2.664 0.562 2.456; H -1.492 3.369 2.273; H -2.566 3.471 0.039; H -3.310 1.892 0.323; H -3.780 3.276 1.315; H 0.702 3.221 1.770; H 2.878 2.995 1.222; H 2.565 3.087 -1.216; H 4.246 2.659 -0.854; H 3.097 1.411 -1.373; H 3.745 0.107 0.775; H 4.805 1.430 1.272; H 3.511 0.878 2.349; C -2.642 -2.568 -1.649; C -2.911 -2.008 -0.258; C -4.011 -0.959 -0.300; N -1.704 -1.454 0.305; C -1.090 -2.020 1.314; N 0.085 -1.548 1.647; C 0.763 -1.974 2.847; C 0.803 -0.842 3.865; C 2.166 -2.462 2.524; H -3.556 -2.957 -2.102; H -2.243 -1.780 -2.292; H -1.906 -3.371 -1.605; H -3.250 -2.834 0.385; H -4.218 -0.571 0.698; H -3.706 -0.123 -0.934; H -4.934 -1.374 -0.710; H -1.543 -2.858 1.859; H 0.202 -2.811 3.287; H -0.206 -0.544 4.150; H 1.347 -1.138 4.765; H 1.300 0.028 3.429; H 2.680 -2.802 3.426; H 2.137 -3.286 1.810; H 2.752 -1.652 2.086"}}, {"species": "HF", "name": "hydrogen fluoride", "formula": "HF", "smiles": "F", "spin": "singlet"}, {"species": "InF(iPr-fmd)2", "name": "bis(N,N'-diisopropylformamidinato)fluoroindium", "formula": "C14H30FInN4", "spin": "singlet", "starts_relaxed": {"by the learned potential": 48, "by DFT, until clearly higher": 2}, "in_PBE0-D3(BJ)": {"bonds_to_the_centre": [{"ligand": "F", "count": 1, "distances_Å": {"In–F": 1.973}, "bond_order": 0.57, "relaxed_force_constant_N_per_m": 280, "ligand's_intrinsic_charge_e": -0.63}, {"ligand": "iPr-fmd", "count": 2, "binds": "by 2 of its 2 possible donor atoms", "distances_Å": {"In–N": [2.198, 2.246]}, "sum_of_those_bonds'_orders": 0.91, "ligand's_intrinsic_charge_e": -0.29}], "angles_degrees": {"F–In–N": [101, 122, 123], "N–In–N": [60, 107, 115, 158]}, "centre's_charge_e": {"intrinsic": 1.21, "Bader": 1.86}, "dipole_moment_D": 4.33, "highest_filled_level_eV": -6.14, "orbital_gap_eV": 5.8, "zero_point_energy_kJ_per_mol": 1141.1, "entropy_at_298_K_J_per_mol_K": 721, "strongest_harmonic_infrared_bands_[cm⁻¹,km/mol]": [[1373, 247], [1622, 210], [1644, 1144], [3124, 152], [3131, 264]], "atoms_Å": "In 0.000 0.000 0.000; F 0.809 -1.799 0.026; C -2.460 -2.665 1.781; C -2.626 -1.172 2.034; C -2.068 -0.783 3.391; N -1.971 -0.410 0.996; C -2.606 0.023 -0.061; N -1.870 0.439 -1.068; C -2.413 1.160 -2.195; C -2.046 0.460 -3.494; C -1.921 2.601 -2.184; H -2.924 -3.253 2.576; H -1.399 -2.918 1.728; H -2.916 -2.950 0.831; H -3.700 -0.932 2.018; H -2.564 -1.337 4.190; H -1.000 -1.012 3.435; H -2.198 0.284 3.578; H -3.701 0.043 -0.111; H -3.508 1.167 -2.103; H -0.961 0.424 -3.609; H -2.461 0.990 -4.354; H -2.421 -0.564 -3.502; H -2.228 3.108 -1.268; H -0.830 2.620 -2.232; H -2.313 3.158 -3.038; C -0.684 3.215 2.105; C 0.718 2.622 2.144; C 0.981 1.912 3.462; N 0.905 1.712 1.038; C 1.716 1.962 0.034; N 1.627 1.177 -1.007; C 2.643 1.135 -2.034; C 1.994 0.949 -3.394; C 3.642 0.022 -1.746; H -0.847 3.897 2.942; H -0.848 3.762 1.174; H -1.427 2.416 2.162; H 1.443 3.441 2.041; H 1.994 1.509 3.489; H 0.283 1.082 3.587; H 0.853 2.593 4.306; H 2.431 2.792 0.074; H 3.179 2.096 -2.033; H 1.287 1.753 -3.605; H 1.454 -0.001 -3.423; H 2.746 0.932 -4.185; H 4.397 -0.041 -2.533; H 3.123 -0.936 -1.678; H 4.148 0.193 -0.794"}}, {"species": "HiPr-fmd", "name": "N,N'-diisopropylformamidine", "formula": "C7H16N2", "smiles": "CC(C)N=CNC(C)C", "spin": "singlet"}], "run_times": ["search over shapes, conformers and spins, with the learned potential OrbMol-v2, 4 runs (2 to 73 atoms): 10 to 1,486 s each on 4 vCPUs (AMD EPYC, Intel Xeon).", "PBE0-D3(BJ) relaxations and vibrations, in the DFT code (73 atoms): 75 s on one H100.", "single points in four functionals, with PBE0's charges and bond orders, in the DFT code (73 atoms): 66 s on one H200.", "PBE0-D3(BJ) relaxations and vibrations, in the DFT code (2 atoms): 4 s on 4 vCPUs (AMD EPYC).", "single points in four functionals, with PBE0's charges and bond orders, in the DFT code (2 atoms): 9 s on 4 vCPUs (AMD EPYC).", "PBE0-D3(BJ) relaxations and vibrations, in the DFT code (50 atoms): 874 s on 32 vCPUs (Intel Xeon).", "single points in four functionals, with PBE0's charges and bond orders, in the DFT code (50 atoms): 437 s on 32 vCPUs (Intel Xeon).", "PBE0-D3(BJ) relaxations and vibrations, in the DFT code (25 atoms): 99 s on 8 vCPUs (AMD EPYC).", "single points in four functionals, with PBE0's charges and bond orders, in the DFT code (25 atoms): 102 s on 8 vCPUs (AMD EPYC).", "PBE0 single points without and with spin–orbit coupling, in the DFT code (73 atoms): 82 s on 32 vCPUs (AMD EPYC).", "PBE0 single points without and with spin–orbit coupling, in the DFT code (2 atoms): 3 s on 4 vCPUs (AMD EPYC).", "PBE0 single points without and with spin–orbit coupling, in the DFT code (50 atoms): 54 s on 16 vCPUs (AMD EPYC).", "PBE0 single points without and with spin–orbit coupling, in the DFT code (25 atoms): 17 s on 8 vCPUs (AMD EPYC).", "search for the saddle point, with the learned potential OrbMol-v2 (75 atoms): 9,228 s on 4 vCPUs (AMD EPYC)."]}